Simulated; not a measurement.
{"subject": "Diffusion of one W adatom on Ta(110) with Pd in a quarter of its top layer", "series": ["Adatoms on Ta(110) with Pd in a quarter of its top layer, in which the adatom changes", "W adatoms on Ta(110), with a solute in a quarter of its top layer, in which the solute changes"], "substrate": "The cell has Pd₄Ta₆₀ and one adatom, in 11.41 × 11.41 Å at 109°, and is 22.5 Å high. It was cut from the bcc crystal (a = 3.294 Å in r²SCAN+rVV10), with close-packed rows along x, and its lowest 32 atoms are held. The added element's arrangement is a chosen model, p(2×2), and wasn't compared with others, such as mixed, clustered or misfitted ones. The clean slab was relaxed in each semilocal method, also from one random shake, which found nothing lower by over 0.02 eV. No other reconstruction was tried, whatever the real face does.", "method": {"r²SCAN+rVV10": "Plane-wave PAW in the DFT code, with a cutoff of 450 eV (the middle of a smooth one), 3 × 3 k-points centred on Γ, Gaussian smearing of 0.15 eV extrapolated to zero, and a dipole correction. Spin is collinear, with a free moment. Each site and saddle is converged to 0.03 eV/Å on DFT's own forces, and each saddle's DFT curvature along its path is negative or nearly zero, unless a doubt says otherwise. Forces had an SCF tolerance of 1e-6 eV an atom, which is looser than the default. Each energy had the default, and the program's search for lower electronic states.", "PBEsol": "Converged in the same way at its own lattice constant (-0.4%), with a cutoff of 420 eV. Its points began at r²SCAN+rVV10's, and it had no search of its own for other sites or paths.", "RPBE": "Converged in the same way at its own lattice constant (+1.4%), with a cutoff of 420 eV. Its points began at r²SCAN+rVV10's, and it had no search of its own for other sites or paths.", "search": "The learned potential PET-MAD-S v1.6.0 and then PET-OMAD-S v1.0.0, corrected to this case's 28 r²SCAN+rVV10 points, proposed the structures. From 13 unlike places it found 2 sites and traced 5 paths between sites, and 2 exchanges with one surface atom, of which DFT followed the lowest if it came within about 0.6 eV of the hops. Every energy here is DFT's, but which sites a saddle joins, and the stability of each point in other directions, rest on that corrected potential.", "left_out": "The energies have no zero-point or thermal part, and no spin–orbit coupling. The cell is neutral, and the surface has no defects but those named."}, "known_errors": ["No measurement on a strained, capped, alloyed or partly covered metal was compared. Against 87 measured barriers on flat faces, mostly of metals, r²SCAN+rVV10's median error is 26% (0.08 eV), more often too high than too low, which misses our mark of 20%. Between cases that share an adatom or a substrate and differ by over 0.1 eV, it has the right order in 169 of 186 pairs, with a mean error of 47% of the mean difference. The measurements have errors too, and those of different laboratories sometimes differ severalfold. On the 67 that all three have, the median errors are 25% in r²SCAN+rVV10, 26% in PBEsol and 19% in RPBE.", "Against 26 measured adsorption energies of metal atoms, nearly all on metals, r²SCAN+rVV10's median error is 26% (0.53 eV; always guessing the measured median gives 15%), and it binds too strongly in 21. That misses our mark of 10%.", "A harder search from other starts, begun on another potential, was made for 24 random cases of this sort. It changed none of 31 barriers by over 0.03 eV, and 2 more had a value in only one of the searches. Rearranged structures are only met by chance, and it met one over 0.1 eV below the usual search's lowest in 1 of those cases. In one its lowest site was 1.6 eV (20%) higher.", "In 15 random cases on flat metals, two more layers with a finer k-mesh and more vacuum changed barriers by a mean of 0.01 eV (2% of their mean size) and at most 0.03 eV, and adsorption energies by a mean of 0.04 eV (1% or less of their mean size) and at most 0.14 eV. In 1 case the larger cell gave no barrier. In one more the two cells' lowest sites were unlike structures, 2.8 eV apart.", "In 11 random cases on flat metals, a wider cell changed barriers by a mean of 0.01 eV (3% of their mean size) and at most 0.07 eV, and adsorption energies by a mean of 0.04 eV (1% of their mean size) and at most 0.11 eV. In one more the two cells' lowest sites were unlike structures, 1.1 eV apart."], "meanings": "An adsorption energy is from the clean slab and the free atom, and is negative where the atom binds. A barrier for hopping is the highest saddle on the lowest route that was found from the adatom's lowest site to a copy of it, less that site's energy. A structure counts as rearranged, and not as a site, if an atom of the slab has left its place, or if the adatom lies over 2 Å below where it would touch the slab from above (by covalent radii). In an exchange the adatom takes a surface atom's place, and that atom becomes the adatom. Its barrier also counts from the lowest site.", "energies_eV": {"barrier for hopping, in the easiest direction": {"r²SCAN+rVV10": 1.391, "PBEsol": 1.337, "RPBE": 1.187}, "barrier for exchange with a surface atom": {"r²SCAN+rVV10": 0.981, "PBEsol": 0.993, "RPBE": 0.911}, "adsorption energy": {"r²SCAN+rVV10": -6.15, "PBEsol": -6.907, "RPBE": -5.629}, "energy after an exchange, from the adatom's lowest site": {"r²SCAN+rVV10": -1.875}}, "agreement_between_methods": ["The barrier for hopping spans 0.204 eV among these 3 methods, or 16% of their mean size.", "The adsorption energy spans 1.278 eV among these 3 methods, or 21% of their mean size.", "Of the easiest hop and exchange, exchange is lower in r²SCAN+rVV10, PBEsol and RPBE.", "They agree on the sign of each energy that more than one of them gives."], "rates_per_second": {"about": "At 25, 100, 250 and 400 °C, for crossing one copy of that saddle from the site that its barrier counts from, by transition-state theory with no tunnelling or recrossing. Every method takes r²SCAN+rVV10's prefactors, which treat the adatom alone, on a held slab, as a quantum harmonic oscillator. The prefactors haven't been checked against measurements, and an error of 0.1 eV in a barrier changes a rate 49-fold at 25 °C and 5.6-fold at 400 °C.", "hopping, in the easiest direction": {"prefactor": "3.8e12, 3.8e12, 3.8e12, 3.8e12 (from vibrations of 3.3, 3.5 and 4.4 THz at the site, and 2.9 and 4.7 THz across the saddle)", "r²SCAN+rVV10": "1.2e-11, 6.2e-7, 1.5e-1, 1.5e2", "PBEsol": "9.6e-11, 3.3e-6, 5.0e-1, 3.7e2", "RPBE": "3.3e-8, 3.5e-4, 1.4e1, 4.9e3", "fastest_over_slowest": "2.8e3, 5.7e2, 92, 34"}, "exchange with a surface atom": {"prefactor": "3.8e12, 3.8e12, 3.8e12, 3.8e12 (assumed to be that for hopping in the easiest direction, so these rates may be tenfold off or more)", "r²SCAN+rVV10": "1.0e-4, 2.1e-1, 1.3e3, 1.7e5", "PBEsol": "6.3e-5, 1.5e-1, 1.0e3, 1.4e5", "RPBE": "1.5e-3, 1.9e0, 6.4e3, 5.7e5", "fastest_over_slowest": "24, 13, 6.2, 4.1"}}, "routes_in_r²SCAN+rVV10": {"barrier for hopping, in the easiest direction": "Routes of this height span the whole plane. On the corrected potential one of them has 2 moves, of 3.0 and 2.7 Å, and advances by (-5.7, 0.0) Å.", "barrier for exchange with a surface atom": "On the corrected potential the Pd atom that is pushed out ends 3.3 Å from where the adatom was."}, "sites_and_saddles_in_r²SCAN+rVV10": {"lowest site": {"place": "a long bridge (the lattice's own site)", "nearest_neighbours_A": "1 Ta at 2.47, 1 Pd at 2.50, 2 Ta at 2.59", "height_over_the_clean_slab's_outermost_atom_A": 1.38, "most_displaced_atom_of_the_slab": "Ta, by 0.42 Å", "adatom's_Bader_charge_e": -0.43, "adatom's_Hirshfeld_moment_muB": 0.0, "change_in_the_work_function_eV": -0.21, "atoms_around_the_adatom_A": "W 0.00 0.00 0.00; Ta -1.17 -1.66 -1.40; Pd 1.18 1.67 -1.43; Ta 1.77 -1.34 -1.32; Ta -1.86 1.23 -1.32; Ta 0.01 0.01 -3.47"}, "saddle of the hop": {"energy_over_the_lowest_site_eV": 1.391, "place": "a short bridge", "nearest_neighbours_A": "1 Ta at 2.39, 1 Ta at 2.44", "height_over_the_clean_slab's_outermost_atom_A": 1.84, "most_displaced_atom_of_the_slab": "Ta, by 0.19 Å", "adatom's_Bader_charge_e": -0.46, "adatom's_Hirshfeld_moment_muB": 0.74, "cell's_moment_muB": 0.75, "change_in_the_work_function_eV": -0.25, "adatom's_rough_share_of_the_motion_along_the_path": 0.88, "atoms_around_the_adatom_A": "W 0.00 0.00 0.00; Ta -0.47 1.40 -1.88; Ta 0.61 -1.46 -1.86; Ta 2.32 1.19 -1.70; Pd -2.28 -1.34 -1.91; Ta -3.29 1.30 -1.79"}, "saddle of the exchange": {"energy_over_the_lowest_site_eV": 0.981, "nearest_neighbours_A": "1 Pd at 2.46, 1 Ta at 2.47, 2 Ta at 2.53, 1 Ta at 2.69", "height_over_the_clean_slab's_outermost_atom_A": 0.58, "most_displaced_atom_of_the_slab": "Pd, by 1.27 Å, with its neighbours 1 W at 2.46, 1 Ta at 2.56, 1 Ta at 2.57, 1 Ta at 2.63, 1 Ta at 2.72 Å", "adatom's_Bader_charge_e": -0.64, "adatom's_Hirshfeld_moment_muB": 0.0, "change_in_the_work_function_eV": 0.16, "adatom's_rough_share_of_the_motion_along_the_path": 0.33, "atoms_around_the_adatom_A": "W 0.00 0.00 0.00; Pd 1.41 2.02 -0.08; Ta -1.41 -1.99 -0.43; Ta 1.58 -1.91 -0.51; Ta -2.33 0.85 -0.51; Ta -0.25 -0.35 -2.65; Ta 2.64 -0.23 -2.67; Ta -1.10 2.41 -2.67; Ta 3.84 1.30 -0.53; Ta -0.06 4.06 -0.53; Ta 1.78 2.52 -2.73; Ta 0.71 -2.99 -2.82; Ta -3.06 -0.33 -2.82"}, "end of the exchange": {"energy_over_the_lowest_site_eV": -1.875, "nearest_neighbours_A": "1 Pd at 2.58, 1 Ta at 2.71, 2 Ta at 2.75, 1 Ta at 2.76, 2 Ta at 2.80, 1 Ta at 3.18, 2 Ta at 3.19", "height_over_the_clean_slab's_outermost_atom_A": -0.04, "most_displaced_atom_of_the_slab": "Pd, by 2.58 Å, with its neighbours 1 Ta at 2.58, 1 W at 2.58, 1 Ta at 2.85, 1 Ta at 2.86 Å", "place": "in the place of the atom that it pushed out", "adatom's_Bader_charge_e": -0.66, "adatom's_Hirshfeld_moment_muB": 0.0, "change_in_the_work_function_eV": -0.09, "atoms_around_the_adatom_A": "W 0.00 0.00 0.00; Pd 0.99 1.39 1.93; Ta -0.91 -1.28 -2.21; Ta 0.97 -2.57 0.06; Ta -2.75 0.06 0.06; Ta 1.00 1.41 -2.15; Ta -0.80 2.68 0.11; Ta 2.79 0.15 0.11; Ta -1.84 -2.59 0.04; Ta -1.85 1.42 -2.17; Ta 1.96 -1.27 -2.17; Ta 2.01 2.85 0.07"}, "other site 1": {"energy_over_the_lowest_site_eV": 0.349, "place": "0.2 Å from a long bridge (the lattice's own site)", "nearest_neighbours_A": "2 Ta at 2.43, 1 Pd at 2.55, 1 Ta at 2.71", "height_over_the_clean_slab's_outermost_atom_A": 1.23, "most_displaced_atom_of_the_slab": "Ta, by 0.50 Å", "adatom's_Bader_charge_e": -0.53, "adatom's_Hirshfeld_moment_muB": 0.0, "change_in_the_work_function_eV": -0.1, "atoms_around_the_adatom_A": "W 0.00 0.00 0.00; Ta 0.99 1.91 -1.14; Ta -1.47 -1.57 -1.14; Pd 1.80 -1.27 -1.28; Ta -1.99 1.41 -1.18; Ta -0.17 0.12 -3.22"}}, "clean_surface": {"work_function_eV": {"r²SCAN+rVV10": 4.55, "PBEsol": 4.51, "RPBE": 4.25}, "top_layer's_d_band_centre_from_the_Fermi_level_eV": {"r²SCAN+rVV10": {"Pd": -3.0, "Ta": 1.03}}}, "free_atom": {"moment_muB": {"r²SCAN+rVV10": 6.0, "PBEsol": 6.0, "RPBE": 6.0}, "note": "Each is that method's lowest state, while the real atom has 4 unpaired electrons (by ASE's table)."}, "run_times": ["r²SCAN+rVV10 relaxation of a bulk metal in the DFT code (1 atoms): 12 s on 8 vCPUs (AMD EPYC).", "r²SCAN+rVV10 relaxation of a clean slab (64 atoms): 932 s on 16 vCPUs (AMD EPYC).", "search for sites and paths on the learned potential PET-MAD-S v1.6.0 (65 atoms): 185 s on 8 vCPUs (Intel Xeon).", "r²SCAN+rVV10 single points that steer the search in the DFT code, 7 runs (65 atoms): 26 to 36 s each on one H100.", "search for sites and paths on the learned potential PET-OMAD-S v1.0.0, corrected to the DFT points so far, 4 runs (65 atoms): 117 to 377 s each on 8 vCPUs (AMD EPYC, Intel Xeon).", "r²SCAN+rVV10 points that settle a minimum, and its search for lower states, in the DFT code, 3 runs (65 atoms): 64 to 69 s each on one H100.", "r²SCAN+rVV10 points that settle a saddle, and its search for lower states, in the DFT code, 2 runs (65 atoms): 79 to 91 s each on one H100.", "r²SCAN+rVV10 single point of a clean slab, with the search for lower states, in the DFT code (64 atoms): 1,003 s on 16 vCPUs (AMD EPYC).", "r²SCAN+rVV10 states of a free atom in the DFT code (1 atoms): 31 s on 8 vCPUs (AMD EPYC).", "r²SCAN+rVV10 single points for the adatom's vibrations in the DFT code, 2 runs (65 atoms): 33 to 64 s each on one H100.", "PBEsol relaxation of a bulk metal in the DFT code (1 atoms): 8 s on 8 vCPUs (AMD EPYC).", "PBEsol relaxation of a clean slab, 2 runs (64 atoms): 44 to 1,097 s each on 16 vCPUs (AMD EPYC, Intel Xeon).", "PBEsol single point of a clean slab, with the search for lower states, in the DFT code (64 atoms): 699 s on 16 vCPUs (Intel Xeon 6975P-C).", "PBEsol states of a free atom in the DFT code (1 atoms): 13 s on 8 vCPUs (AMD EPYC).", "PBEsol points that settle a minimum, and its search for lower states, in the DFT code (65 atoms): 47 s on one H100.", "PBEsol points that settle a saddle, and its search for lower states, in the DFT code, 2 runs (65 atoms): 46 to 50 s each on one H100.", "RPBE relaxation of a bulk metal in the DFT code (1 atoms): 9 s on 8 vCPUs (AMD EPYC).", "RPBE relaxation of a clean slab, 2 runs (64 atoms): 64 to 651 s each on 16 vCPUs (Intel Xeon).", "RPBE single point of a clean slab, with the search for lower states, in the DFT code (64 atoms): 567 s on 16 vCPUs (AMD EPYC).", "RPBE states of a free atom in the DFT code (1 atoms): 13 s on 8 vCPUs (AMD EPYC).", "RPBE points that settle a minimum, and its search for lower states, in the DFT code (65 atoms): 46 s on one H100.", "RPBE points that settle a saddle, and its search for lower states, in the DFT code, 2 runs (65 atoms): 52 to 57 s each on one H100."]}